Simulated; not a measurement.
{"material": "amorphous SiO₂/largely crystalline HfO₂ with an oxide layer of 75% B and 25% Zr", "family": "dipole layers between amorphous silica and largely crystalline hafnia", "design": {"dopant": "B", "codopant": "Zr", "share": 25}, "added_cations_1e14_per_cm2": {"B": 5.44, "Zr": 1.81}, "method": "Learned potentials made this structure. NEP89 quenched the two films, and PET-MAD relaxed them, and then, with every mass set to 25 u, melted the middle of the stack at 5000 K, held it at 3200 K for 4.5 ps, cooled it to 1400 K in 9 ps and then to 100 K, and relaxed it. r²SCAN at 500 eV (PAW, Γ point, dipole correction) then relaxed it for up to 12 steps, towards 0.12 eV/Å. Atoms tagged 0 stayed where the potentials put them, and those tagged 2 moved as one body. The undoped stacks' and crystalline oxides' values were calculated beforehand in the DFT code, with the same PAW files. A threshold shift is the vacuum step of a blank, which is the same stack with a layer of HfO₂, less this stack's.", "check_against_measurements": "This method missed its check: for six elements, differences between mean shifts were 0.32 V off, where 0.25 was allowed and predicting no change gives 0.44. That supports a large change's direction, and not its size. The other quantities are unchecked. No measured shift was compared for B. No measured shift was compared for Zr.", "limits": "There is no silicon channel, gate metal or fixed charge, and the layer was put at the interface by hand. The potentials have no explicit long-range electrostatics. PET-MAD's energies favour large dipoles more than r²SCAN's do, so it probably exaggerates differences between layers. The slab's free faces can set its gap. The melt's height is fixed by an assumed volume for each oxide, which the added thickness mostly repeats.", "note": "This is one small glass. Its step scatters from glass to glass by 0.6 to 1.2 V, depending on the layer, so only the mean of many is a prediction. A state's shares are as the DFT code divides it among the atoms, and another division would give other shares.", "zero_of_the_shifts": "The blank only adds HfO₂ to HfO₂, which should shift nothing, yet its vacuum step lies 0.26 ± 0.05 V from that of the stack with no layer, for an unknown cause. So the zero of these shifts is unsure by about that much, and those from the blank were mostly more negative than the measured ones. This layer's mean shift is negative from the blank and positive from the stack with no layer, so the calculation doesn't show which way it moves a threshold.", "threshold_shift_of_all_cells_V": {"mean": -0.006, "standard_error": 0.083, "cells": 126, "mean_from_the_stack_with_no_layer": 0.252}, "r2SCAN": {"vacuum_step_hafnia_less_silica_eV": -1.804, "slab_gap_eV": 4.076, "highest_filled_state_shares": {"Si": 0.0, "O": 0.95, "Hf": 0.02, "B": 0.01, "Zr": 0.01}, "lowest_empty_state_shares": {"Si": 0.0, "O": 0.29, "Hf": 0.05, "B": 0.03, "Zr": 0.63}, "threshold_shift_V": -0.037, "largest_force_left_eV_per_angstrom": 0.115, "dopants": {"B": {"effective_coordination_number": 2.95, "oxygen_bond_angstrom": 1.369, "share_of_its_oxygens_on_Si": 0.12, "share_of_its_oxygens_on_Hf": 0.82}, "Zr": {"effective_coordination_number": 5.25, "oxygen_bond_angstrom": 2.095, "share_of_its_oxygens_on_Si": 0.1, "share_of_its_oxygens_on_Hf": 0.8}}, "Si_O_Si_bridges": 45, "oxygens_on_one_Si": 6, "O_O_bonds": 0}, "structure_from_the_learned_potentials": {"cell_angstrom": [10.5, 10.5, 29.0], "elements": "Si O O O O Si Si O O O Si O Si O O Si Si O Si Si O O O O O O O Si O O Si O O O O O O O Si O Si Si O O Si O Si O O O O Si O O O O Si O O O Si O O Si O O Si O O Si Si Si O O O O Hf O O Hf Hf O O O O O Hf O O O O O Hf O O O Hf O O O O O O Hf O O Hf Hf Hf O O O O O Hf O O Hf Hf Hf O O Hf O O Hf O O O O Hf Hf O O Hf O Hf O Hf Hf O Hf Hf O O B B O O B O O O O O O B O Zr B O Zr B O O", "tags": "111110100100100011010101010011010011110010011010100100100001111001011011112111211211121112121122212211112122121221111112222221212122112222122222111111111111111111111", "positions_angstrom": [[9.796, 0.03, 12.108], [8.228, 8.52, 10.059], [2.846, 8.453, 11.464], [8.849, 9.75, 13.194], [5.365, 0.549, 18.043], [1.683, 9.349, 5.994], [9.049, 7.15, 9.579], [3.358, 4.165, 8.59], [4.925, 0.256, 5.752], [8.968, 7.152, 13.596], [9.61, 0.079, 6.179], [5.833, 0.377, 8.219], [3.307, 1.912, 11.523], [0.012, 7.313, 8.871], [5.95, 8.423, 5.422], [5.747, 9.278, 8.488], [8.282, 1.937, 10.136], [0.127, 4.371, 12.427], [7.364, 8.308, 6.266], [6.244, 1.144, 12.024], [2.105, 6.207, 7.838], [7.89, 5.023, 12.48], [8.967, 1.576, 6.0], [0.005, 1.281, 12.869], [4.511, 8.769, 7.543], [5.597, 8.723, 9.971], [7.072, 8.589, 7.85], [4.584, 9.181, 5.949], [9.107, 0.616, 10.738], [2.524, 0.544, 11.894], [1.116, 0.447, 8.299], [4.746, 1.721, 12.25], [8.209, 4.13, 6.691], [3.106, 8.949, 5.271], [7.865, 8.688, 15.469], [7.477, 3.462, 16.41], [6.747, 1.784, 10.613], [6.508, 10.039, 11.855], [8.014, 2.541, 6.923], [8.266, 6.064, 8.591], [9.008, 8.602, 14.34], [0.682, 6.831, 7.466], [0.907, 7.991, 6.388], [0.43, 9.41, 11.82], [6.864, 8.725, 10.992], [1.533, 2.036, 8.284], [9.081, 3.882, 12.469], [8.243, 2.182, 8.494], [1.439, 4.871, 10.067], [2.145, 10.183, 7.306], [6.48, 2.259, 6.515], [1.889, 9.738, 11.188], [10.131, 0.107, 7.736], [10.202, 5.732, 6.81], [7.119, 1.571, 13.296], [7.892, 6.78, 6.097], [8.597, 5.654, 7.041], [3.987, 2.076, 7.324], [8.492, 9.428, 5.859], [9.318, 6.504, 11.029], [1.528, 4.585, 11.672], [3.623, 6.363, 10.14], [8.911, 3.134, 11.029], [5.31, 1.259, 6.956], [0.48, 10.253, 5.3], [3.555, 1.93, 9.921], [3.064, 2.584, 8.522], [1.485, 10.212, 9.689], [4.482, 6.545, 12.744], [2.675, 5.5, 9.157], [3.307, 6.889, 11.679], [8.275, 6.558, 12.27], [1.864, 0.735, 17.771], [5.075, 5.654, 17.883], [1.955, 9.282, 21.915], [0.029, 8.61, 14.998], [6.519, 7.664, 16.528], [3.006, 4.896, 14.71], [8.953, 9.282, 21.914], [4.205, 9.343, 18.397], [1.911, 6.753, 19.58], [3.705, 8.956, 23.728], [3.586, 7.843, 19.648], [0.291, 5.137, 20.073], [4.373, 7.193, 15.702], [1.95, 1.309, 21.714], [1.58, 4.942, 16.038], [0.504, 2.932, 19.075], [7.178, 5.773, 20.082], [5.454, 4.03, 21.914], [7.203, 0.19, 20.028], [8.955, 4.034, 21.917], [5.344, 6.554, 19.592], [6.873, 6.019, 15.395], [3.704, 1.263, 23.668], [0.203, 6.515, 23.678], [3.706, 10.395, 22.197], [5.376, 9.445, 16.439], [7.204, 6.514, 23.673], [1.955, 4.034, 21.912], [0.215, 0.373, 20.114], [3.636, 5.297, 20.056], [5.911, 8.176, 18.535], [5.774, 1.801, 19.606], [0.207, 3.704, 23.727], [8.133, 6.731, 17.596], [5.454, 7.81, 23.304], [0.203, 10.397, 22.198], [7.995, 1.895, 15.01], [7.203, 3.704, 23.729], [10.373, 3.827, 16.162], [0.203, 8.958, 23.727], [8.952, 1.31, 21.717], [3.578, 0.016, 19.99], [3.737, 4.136, 18.254], [3.731, 2.62, 19.591], [2.933, 8.562, 17.094], [8.874, 1.237, 19.536], [9.028, 6.406, 19.447], [8.953, 7.81, 23.304], [8.955, 6.561, 21.72], [3.705, 6.514, 23.676], [5.453, 2.558, 23.303], [5.452, 1.309, 21.717], [0.204, 1.264, 23.67], [2.007, 1.339, 19.607], [7.202, 8.955, 23.728], [1.98, 7.226, 15.442], [5.452, 6.557, 21.72], [0.14, 7.599, 19.332], [8.954, 2.559, 23.303], [1.953, 7.811, 23.307], [9.797, 1.0, 15.138], [7.482, 2.703, 19.65], [0.204, 5.149, 22.204], [5.455, 9.28, 21.912], [3.705, 5.148, 22.202], [7.205, 1.263, 23.674], [0.611, 1.905, 16.735], [7.205, 5.146, 22.202], [1.953, 6.561, 21.723], [1.954, 2.559, 23.3], [7.205, 10.397, 22.2], [3.704, 3.705, 23.727], [6.605, 0.957, 16.041], [10.445, 4.144, 19.128], [5.832, 0.188, 16.77], [2.53, 3.294, 11.931], [5.318, 3.803, 15.5], [3.134, 7.718, 16.08], [6.952, 7.443, 11.965], [2.061, 6.005, 12.247], [9.364, 1.347, 17.646], [2.35, 3.33, 17.012], [1.406, 1.791, 14.813], [5.491, 3.103, 17.774], [0.602, 7.475, 15.436], [2.151, 5.71, 17.864], [4.812, 5.541, 14.497], [6.056, 3.445, 16.565], [8.884, 3.396, 13.998], [8.667, 5.149, 16.296], [0.304, 1.361, 14.21], [9.416, 4.685, 18.36], [10.412, 6.341, 15.812]]}, "structure_after_r2SCAN": {"cell_angstrom": [10.5, 10.5, 29.0], "elements": "Si O O O O Si Si O O O Si O Si O O Si Si O Si Si O O O O O O O Si O O Si O O O O O O O Si O Si Si O O Si O Si O O O O Si O O O O Si O O O Si O O Si O O Si O O Si Si Si O O O O Hf O O Hf Hf O O O O O Hf O O O O O Hf O O O Hf O O O O O O Hf O O Hf Hf Hf O O O O O Hf O O Hf Hf Hf O O Hf O O Hf O O O O Hf Hf O O Hf O Hf O Hf Hf O Hf Hf O O B B O O B O O O O O O B O Zr B O Zr B O O", "tags": "111110100100100011010101010011010011110010011010100100100001111001011011112111211211121112121122212211112122121221111112222221212122112222122222111111111111111111111", "positions_angstrom": [[9.767, 0.078, 12.04], [8.217, 8.551, 10.044], [2.823, 8.492, 11.441], [8.79, 9.801, 13.092], [5.248, 0.776, 17.914], [1.683, 9.349, 5.994], [9.04, 7.173, 9.566], [3.358, 4.165, 8.59], [4.925, 0.256, 5.752], [8.927, 7.201, 13.625], [9.61, 0.079, 6.179], [5.833, 0.377, 8.219], [3.294, 1.945, 11.528], [0.012, 7.313, 8.871], [5.95, 8.423, 5.422], [5.747, 9.278, 8.488], [8.252, 1.984, 10.119], [0.103, 4.436, 12.4], [7.364, 8.308, 6.266], [6.232, 1.215, 12.022], [2.105, 6.207, 7.838], [7.852, 5.097, 12.408], [8.967, 1.576, 6.0], [-0.028, 1.351, 12.768], [4.511, 8.769, 7.543], [5.59, 8.725, 9.971], [7.072, 8.589, 7.85], [4.584, 9.181, 5.949], [9.068, 0.653, 10.682], [2.512, 0.578, 11.909], [1.116, 0.447, 8.299], [4.73, 1.775, 12.265], [8.209, 4.13, 6.691], [3.106, 8.949, 5.271], [7.76, 8.852, 15.367], [7.44, 3.667, 16.331], [6.721, 1.874, 10.614], [6.479, 10.114, 11.81], [8.014, 2.541, 6.923], [8.266, 6.064, 8.591], [8.93, 8.709, 14.279], [0.682, 6.831, 7.466], [0.907, 7.991, 6.388], [0.411, 9.459, 11.81], [6.862, 8.787, 10.981], [1.533, 2.036, 8.284], [9.05, 3.962, 12.405], [8.243, 2.182, 8.494], [1.424, 4.884, 10.048], [2.145, 10.183, 7.306], [6.48, 2.259, 6.515], [1.874, 9.78, 11.191], [10.131, 0.107, 7.736], [10.202, 5.732, 6.81], [7.138, 1.633, 13.273], [7.892, 6.78, 6.097], [8.597, 5.654, 7.041], [3.987, 2.076, 7.324], [8.492, 9.428, 5.859], [9.322, 6.585, 11.043], [1.514, 4.617, 11.652], [3.612, 6.39, 10.114], [8.902, 3.191, 10.984], [5.31, 1.259, 6.956], [0.48, 10.253, 5.3], [3.549, 1.941, 9.93], [3.064, 2.584, 8.522], [1.48, 10.236, 9.692], [4.491, 6.615, 12.655], [2.675, 5.5, 9.157], [3.283, 6.935, 11.632], [8.256, 6.634, 12.264], [1.801, 0.92, 17.644], [5.024, 5.913, 17.721], [1.88, 9.55, 21.758], [-0.055, 8.791, 14.94], [6.378, 7.862, 16.417], [2.975, 5.057, 14.68], [8.878, 9.55, 21.757], [4.062, 9.591, 18.242], [1.834, 7.0, 19.423], [3.63, 9.224, 23.571], [3.498, 8.099, 19.512], [0.225, 5.386, 19.92], [4.308, 7.398, 15.553], [1.875, 1.577, 21.557], [1.5, 5.136, 15.934], [0.389, 3.159, 18.973], [7.104, 6.026, 19.934], [5.379, 4.298, 21.757], [7.139, 0.438, 19.858], [8.88, 4.302, 21.76], [5.273, 6.812, 19.44], [6.772, 6.201, 15.296], [3.628, 1.531, 23.511], [0.128, 6.783, 23.522], [3.63, 10.662, 22.04], [5.256, 9.67, 16.302], [7.129, 6.782, 23.516], [1.88, 4.301, 21.756], [0.136, 0.621, 19.955], [3.578, 5.553, 19.901], [5.806, 8.446, 18.407], [5.693, 2.042, 19.455], [0.132, 3.972, 23.57], [8.023, 6.942, 17.461], [5.378, 8.077, 23.147], [0.128, 10.664, 22.042], [7.993, 2.033, 14.994], [7.128, 3.972, 23.572], [10.304, 4.017, 16.02], [0.128, 9.225, 23.57], [8.876, 1.578, 21.56], [3.492, 0.278, 19.856], [3.677, 4.383, 18.114], [3.648, 2.88, 19.45], [2.834, 8.721, 16.955], [8.804, 1.495, 19.367], [8.946, 6.658, 19.28], [8.878, 8.078, 23.148], [8.88, 6.829, 21.563], [3.63, 6.781, 23.519], [5.378, 2.826, 23.146], [5.376, 1.577, 21.561], [0.128, 1.531, 23.513], [1.93, 1.596, 19.461], [7.127, 9.223, 23.571], [1.92, 7.416, 15.265], [5.376, 6.825, 21.563], [0.066, 7.835, 19.171], [8.879, 2.826, 23.146], [1.878, 8.079, 23.151], [9.792, 1.106, 15.038], [7.403, 2.945, 19.501], [0.129, 5.416, 22.048], [5.38, 9.548, 21.755], [3.63, 5.415, 22.046], [7.13, 1.53, 23.518], [0.565, 2.094, 16.581], [7.129, 5.414, 22.045], [1.878, 6.829, 21.566], [1.879, 2.826, 23.143], [7.13, 10.664, 22.044], [3.629, 3.972, 23.571], [6.509, 1.176, 15.946], [10.365, 4.389, 18.988], [5.718, 0.404, 16.647], [2.505, 3.326, 11.922], [5.314, 3.917, 15.341], [3.064, 7.898, 15.924], [6.947, 7.539, 11.997], [2.055, 6.039, 12.214], [9.255, 1.607, 17.453], [2.251, 3.53, 16.941], [1.374, 1.962, 14.683], [5.425, 3.337, 17.653], [0.549, 7.67, 15.367], [2.102, 5.932, 17.729], [4.785, 5.678, 14.419], [6.023, 3.622, 16.441], [8.838, 3.5, 13.935], [8.588, 5.359, 16.168], [0.282, 1.472, 14.095], [9.35, 4.926, 18.21], [10.371, 6.564, 15.827]]}, "run_times": ["melt and quench of 2 cells with the learned potential PET-MAD, 64 runs (165 atoms): 2,003 to 8,393 s each on 4 vCPUs (AMD EPYC, Intel Xeon).", "r²SCAN relaxation, 128 runs (165 atoms): 113 to 844 s each on 16 vCPUs (AMD EPYC, Intel Xeon).", "HSE06 single point, 4 runs (165 atoms): 447 to 680 s each on 16 vCPUs (AMD EPYC, Intel Xeon)."]}